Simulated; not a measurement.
{"formula": "TiNiZn3", "space_group": "Pm-3m", "property": "Bader charges", "method": {"name": "r²SCAN, with Bader's analysis of the density", "program": "our DFT code", "known_error": "In our tests on over 100 crystals, our DFT code's and VASP's mean charges of an element differed by 0.01 e in the median, and by about 0.3 e at most, in perchlorates, where our DFT code's match a calculation with all the electrons."}, "notes": ["Sites are numbered by element in the order of the structure's list, and are given only where an element's atoms differ by 0.05 e or more.", "A Bader charge is not an oxidation state: in a salt it's usually smaller, and in an alloy it also counts how the atoms share the space.", "Our own script averages the atoms' charges, and gives any maximum of the density on a bond between two like atoms of a non-metal or metalloid to those atoms.", "Electrons between the atoms, as in an electride, count as an atom's unless the density has a maximum there."], "values": {"mean_charges_e": {"Ti": 1.31, "Ni": -0.6, "Zn": -0.23}, "charges_of_unlike_sites_e": {"Zn1": -0.41, "Zn2": -0.21}, "mean_basin_volumes_Å3": {"Ti": 10.8, "Ni": 13.8, "Zn": 14.6}}, "structure": {"cell": {"a": 5.895}, "sites": [["Ti", "3c", 0, 0.5, 0.5], ["Ni", "3d", 0.5, 0, 0], ["Zn", "1b", 0.5, 0.5, 0.5], ["Zn", "8g", 0.2245, 0.2245, 0.2245]], "relaxed_in": "r²SCAN", "starting_structure": "a calculated one from the Alexandria database"}, "ground_state": {"method": "r²SCAN", "program": "our DFT code", "energy_above_hull_meV_per_atom": 19, "magnetic_order": "none"}, "run_times": {"this_property": ["Our DFT code, r²SCAN single point with Bader charges (15 atoms, 500 k-points): 52 s on 4 vCPUs (Intel Xeon)."]}}